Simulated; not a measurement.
{"formula": "Tl6WO12", "space_group": "R-3", "property": "band gap", "method": {"name": "HSE06, without phonons or spin–orbit coupling, but for the values that name the coupling", "program": "dft", "known_error": "In our tests on 150 semiconductors to which it gave 1 to 4 eV, HSE06 missed the measured gap by 0.3 eV on average, and was up to about 1 eV too narrow in ionic ones."}, "notes": ["The change that spin–orbit coupling makes to the gap is from HSE06 made self-consistent with it.", "Coordinates of k are in the reciprocal axes of the conventional cell."], "values": {"band_gap_eV": 1.37, "gap_type": "direct", "valence_top_at": "Γ", "conduction_bottom_at": "Γ", "least_direct_gap_eV": 1.37, "band_gap_with_spin_orbit_eV": 1.35, "least_direct_gap_with_spin_orbit_eV": 1.35}, "structure": {"cell": {"a": 9.77, "c": 9.399}, "sites": [["Tl", "18f", 0.0415, 0.2555, 0.6516], ["W", "3a", 0, 0, 0], ["O", "18f", 0.0199, 0.2225, 0.3969], ["O", "18f", 0.0247, 0.1748, 0.8861]], "relaxed_in": "r²SCAN", "starting_structure": "a calculated one from the Materials Project"}, "ground_state": {"method": "r²SCAN", "program": "dft", "energy_above_hull_meV_per_atom": 0, "band_gap_eV": 0.55, "band_gap_with_spin_orbit_eV": 0.54, "magnetic_order": "none"}, "notes_on_the_results": {"notes": ["The valence bands are as high at a point near k = (0.17, 0, 0.13), to within 0.01 eV.", "The coupling changes the ground state's gap by at most a third, and on average narrows its direct gaps by under a third of the least one, so the bands are taken not to be inverted by it."]}, "run_times": {"this_property": ["HSE06 single point with band energies, 3 runs (19 atoms): from 27 s (3×3×3 k-mesh, bands at 5 k-points) to 52 s (81 k-points, bands at 5 k-points) on 16 vCPUs, summing to 2.1 min.", "HSE06+SOC single point with band energies (19 atoms, 54 k-points, bands at 2 k-points): 3.0 min on 32 vCPUs (AMD EPYC).", "Together these used 2.2 vCPU-hours."]}}